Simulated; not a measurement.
{"formula": "Ti3V5O16", "space_group": "Cm", "property": "effective masses", "method": {"name": "r²SCAN+U without spin–orbit coupling or phonons, as the bare bands' conductivity masses, averaged over each edge's carriers at 300 K", "program": "The DFT code and BoltzTraP2 26.3.1"}, "notes": ["A carrier's mass is the harmonic mean over directions.", "The distance to the next band is the least at one k-point, among the states within 0.1 eV of the edge.", "A density-of-states mass is that of one band with both spins which would hold as many carriers.", "The moments are held in their order, which a real crystal may have lost at 300 K. Another order, even of nearly the same energy, can halve or double a heavy mass.", "Values are capped at 50 mₑ. A heavier mass is only rough, and the interpolation's noise can make it far too light.", "These masses can depend strongly on the U, and with the same U two codes differed by a quarter in one of our tests. Real carriers in such a crystal may hop as small polarons, which are left out.", "Coordinates of k are in the reciprocal axes of the conventional cell.", "The remaining notes are on the crystal's structure and ground state.", "r²SCAN+U can choose the wrong magnetic order, or give one to a crystal that really has none.", "A U can give moments to a compound with one d electron that really has none, as it does the metal SrVO₃, and VO₂, whose ions really pair."], "caution": "Some of these results are doubtful; see the notes after them.", "structure": {"cell": {"a": 10.065, "b": 5.903, "c": 8.844, "beta": 90.06}, "sites": [["Ti", "2a", 0, 0, 0], ["Ti", "4b", 0.0727, 0.2489, 0.4904], ["V", "2a", 0.3281, 0, 0.4883], ["V", "2a", 0.4974, 0, 0.2101], ["V", "2a", 0.8193, 0, 0.7108], ["V", "4b", 0.2522, 0.2495, 0.9837], ["O", "2a", 0.1586, 0, 0.3869], ["O", "2a", 0.1657, 0, 0.8862], ["O", "2a", 0.3439, 0, 0.095], ["O", "2a", 0.4938, 0, 0.603], ["O", "2a", 0.6345, 0, 0.3569], ["O", "2a", 0.6857, 0, 0.8599], ["O", "2a", 0.8321, 0, 0.1004], ["O", "2a", 0.989, 0, 0.5984], ["O", "4b", 0.0855, 0.2564, 0.0951], ["O", "4b", 0.2491, 0.2583, 0.5955], ["O", "4b", 0.398, 0.2876, 0.8613], ["O", "4b", 0.4197, 0.2086, 0.3596]], "relaxed_in": "r²SCAN+U (U = 1.4 eV on Ti and 1 eV on V)", "starting_structure": "a calculated one from the Alexandria database"}, "values": {"electron_mass_mₑ": 5.3, "electron_masses_by_direction_mₑ": {"along b": 1.8, "at 5° from [10−1]": "over 50", "at 3° from [101]": "over 50"}, "electron_density_of_states_mass_mₑ": 6.6, "effective_density_of_conduction_states_at_300_K_per_cm3": 4.3e+20, "conduction_bottom_at": "Γ", "distance_to_the_next_conduction_band_of_its_spin_eV": 0.1, "distance_to_the_conduction_bottom_of_the_other_spin_eV": 0.71, "hole_mass_mₑ": 7.8, "hole_masses_by_direction_mₑ": {"along b": 4.1, "along [101]": 9.2, "at 6° from [10−1]": 34}, "hole_density_of_states_mass_mₑ": 9.7, "effective_density_of_valence_states_at_300_K_per_cm3": 7.6e+20, "valence_top_at": "near k = (0, 0.54, 0)", "distance_to_the_next_valence_band_of_its_spin_eV": 0.02, "distance_to_the_valence_top_of_the_other_spin_eV": 1.58}, "ground_state": {"method": "r²SCAN+U", "program": "dft", "energy_above_hull_meV_per_atom": 124, "magnetic_order": "ferromagnetic"}, "notes_on_the_results": {"notes": ["The conduction band comes within 0.02 eV of its bottom at a point near k = (0.79, 0, 0.14) too.", "Electrons, whose edge lies at Γ: 1.84 mₑ along b, 57 at 5° from [10−1] and 120 at 3° from [101], with a harmonic mean of 5.26. Their band comes within 0.02 eV of that edge at a point near k = (0.79, 0, 0.14), where the gap counts as direct. Their density-of-states mass, that of one band with both spins which would hold as many carriers as all their valleys do, is 6.63 mₑ. At the edge's own wavevector, the next band of its spin lies 0.21 eV higher. Among the states within 0.1 eV of the edge, that vertical distance falls to about 0.10 eV. The other spin's edge lies about 0.71 eV higher.", "The valence band comes within 0.02 eV of its top at a point near k = (0.79, 0, 0.14) too.", "HSE06 puts a band edge in another valley, so the masses may differ from these.", "The gap of these bands, 0.72 eV, is well under HSE06's, 2.18, but HSE06 can overstate the gaps of such compounds, so either may be the nearer.", "The remaining notes are on the crystal's structure and ground state.", "Started from a learned potential's guess instead, DFT relaxes the crystal into another form, with space group P1 and 11.05 Å³ per atom, which is 6 meV per atom lower, and which the energy above the hull doesn't count."], "on_the_method": {"known_error": "We have no test on magnets or on bands as narrow as its electrons' and holes', whose masses depend strongly on the functional and the U, and whose real carriers often hop as small polarons."}}, "run_times": {"this_property": ["r²SCAN+U single point with band energies, 6 runs (24 atoms, 180 k-points, spin-polarised): from 36 s (bands at 1 k-point) to 2.9 min (bands at 298 k-points) on 16 vCPUs (AMD EPYC), summing to 9.8 min.", "BoltzTraP2, band interpolation and Boltzmann transport (24 atoms, 10 bands, 342 irreducible k-points): 8 s on 4 vCPUs (AMD EPYC).", "Together these used 2.6 vCPU-hours."]}}